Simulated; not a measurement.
{"formula": "Rb2IrTe3O12", "space_group": "C2/m", "property": "Mössbauer parameters", "of": {"nucleus": "193Ir"}, "method": {"name": "r²SCAN", "program": "dft", "known_error": "These runs use the DFT code's usual PAW data, as the ground state did."}, "notes": ["The hyperfine field rests on the calculated magnetic order, leaves out its orbital and dipolar parts, which can be as large, and isn't given as a value. It has hardly been tested at this nucleus, and may be several times off.", "Spin–orbit coupling is left out, which can move the gradients at and beside Ir and Te. In our tests it moved some heavy elements' by next to nothing, and Bi's in Bi₂Se₃ by over half.", "The gradients are those of the magnetic state, whose order, uneven filling of the orbitals or slight distortion can give a site a gradient or an asymmetry that the structure's symmetry forbids.", "The gradient at Ir depends on how its open d shell is filled, which spin–orbit coupling, left out here, can change. In our tests on four salts of Fe with nearly degenerate d orbitals, the splittings were mostly 1.6 to 3 times too large.", "The remaining notes are on the crystal's structure and ground state.", "The magnetic orders were compared without spin–orbit coupling, which is strong on Ir, and can change which is lowest.", "r²SCAN can choose the wrong magnetic order, or give one to a crystal that really has none."], "caution": "The crystal's structure or ground state is in some doubt; see the notes after the results.", "values": {"sites": {"Ir": {"isomer_shift_mm_per_s": -1.03, "quadrupole_splitting_mm_per_s": -4.06, "Vzz_1e21_V_per_m2": -25.9, "asymmetry": 0.3, "Vzz_axis": "at 73° to its shortest bond (to O)", "contact_hyperfine_field_T": null}}}, "structure": {"cell": {"a": 12.159, "b": 7.268, "c": 7.082, "beta": 123.92}, "sites": [["Rb", "4i", 0.3794, 0, 0.6355], ["Ir", "2a", 0, 0, 0], ["Te", "2c", 0, 0, 0.5], ["Te", "4e", 0.25, 0.25, 0], ["O", "4i", 0.0777, 0, 0.3274], ["O", "4i", 0.3163, 0, 0.0825], ["O", "8j", 0.1186, 0.214, 0.06], ["O", "8j", 0.1271, 0.1936, 0.6774]], "relaxed_in": "r²SCAN", "starting_structure": "a guess, made by putting other elements into another crystal's structure, and relaxing or resizing it with learned potentials"}, "ground_state": {"method": "r²SCAN", "program": "dft", "energy_above_hull_meV_per_atom": 0, "magnetic_order": "ferromagnetic"}, "notes_on_the_results": {"notes": ["The parameters are for atoms at rest. Velocities are for the γ ray of 73 keV. The splitting has the sign of eQVzz, for the ground level's tabulated quadrupole moment Q of +751 mb (Stone, IAEA, INDC(NDS)-0833, 2021).", "At Ir the calculation gives a contact hyperfine field of −42.2 T, counted as positive along the crystal's net spin moment.", "By Löwdin's projections in the DFT code, Ir's d orbitals hold 6.90 electrons, and dxy + dx²−y² − (dxz + dyz)/2 − dz² is −0.51, with z along the axis of Vzz. These counts move charge from anions to cations, so they compare only between sites with like neighbours, and to about 0.03 electron. A positive imbalance makes Vzz more positive, but uneven p orbitals, which aren't counted, often outweigh it.", "The isomer shift is against Ir metal, from the density at the nucleus by a straight line that is fitted to the measured shifts of 7 sites. So few sites make the known error itself unsure, and five of them are complex ions, which we calculated in salts of our own choice.", "The remaining notes are on the crystal's structure and ground state.", "The crystal's relaxation began in space group R-3m with 18 atoms in the primitive cell, and didn't keep that symmetry.", "Without a U, the gap in r²SCAN of a compound with moments on an open d shell can be several times too narrow.", "We don't give the band gap with spin–orbit coupling, which is in doubt."]}, "run_times": {"this_property": ["r²SCAN single point with electric field gradients (36 atoms, 72 k-points, spin-polarised): 50 s on 16 vCPUs (Intel Xeon).", "r²SCAN single point (36 atoms, 72 k-points, spin-polarised): 91 s on 16 vCPUs (Intel Xeon).", "Together these used 38 vCPU-minutes."]}}